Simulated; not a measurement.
{"formula": "KAgTeBr6", "space_group": "P312", "property": "band gap", "method": {"name": "HSE06, without phonons or spin–orbit coupling, but for the values that name the coupling", "program": "dft", "known_error": "In our tests on 80 compounds of Cu or Ag, HSE06 missed the measured gap by 0.35 eV on average, and was usually too narrow."}, "notes": ["HSE06's band edges were sought on its k-mesh, at points where the ground state's bands lie at or near their edges, and where its own levels pointed to a narrower gap. So a place that symmetry doesn't fix is usually taken from those bands, and is only rough.", "The change that spin–orbit coupling makes to the gap is from HSE06 made self-consistent with it.", "Coordinates of k are in the reciprocal axes of the conventional cell."], "values": {"band_gap_eV": 2.89, "gap_type": "direct", "valence_top_at": "near k = (0.33, 0.33, 0.2)", "conduction_bottom_at": "near k = (0.33, 0.33, 0.2)", "least_direct_gap_eV": 2.89, "band_gap_with_spin_orbit_eV": 2.56, "least_direct_gap_with_spin_orbit_eV": 2.56}, "structure": {"cell": {"a": 7.235, "c": 6.789}, "sites": [["K", "1a", 0, 0, 0], ["Ag", "1d", "1/3", "2/3", 0.5], ["Te", "1f", "2/3", "1/3", 0.5], ["Br", "6l", 0.3753, 0.0126, 0.7328]], "relaxed_in": "r²SCAN+rVV10", "starting_structure": "a calculated one from the Alexandria database"}, "ground_state": {"method": "r²SCAN+rVV10", "program": "dft", "energy_above_hull_meV_per_atom": 47, "band_gap_eV": 2.06, "band_gap_with_spin_orbit_eV": 1.76, "magnetic_order": "none"}, "notes_on_the_results": {"notes": ["The valence bands are as high at a point near k = (0, 0, 0.4), to within 0.01 eV.", "The remaining notes are on the crystal's structure and ground state.", "The crystal's relaxation began in space group C2 with 9 atoms in the primitive cell, and ended within 0.03 Å of the higher symmetry of space group P312."]}, "run_times": {"this_property": ["HSE06 single point with band energies, 2 runs (9 atoms): 14 s (3×3×3 k-mesh, bands at 4 k-points) and 27 s (32 k-points, bands at 8 k-points) on 16 vCPUs (AMD EPYC).", "HSE06+SOC single point with band energies (9 atoms, 3×3×3 k-mesh, bands at 4 k-points): 6.9 min on 16 vCPUs (Intel Xeon).", "Together these used 2.0 vCPU-hours."]}}